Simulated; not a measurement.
{"formula": "Pt2CuAg", "space_group": "R3m", "property": "optical response and colour of a metal", "method": {"name": "r²SCAN", "program": "dft", "known_error": "In our tests on 21 metals, its reflectance near 633 nm missed the measured one by 4 percentage points in the median, but by 19 to 28 in copper, TiN and AuAl₂, and in an earlier test by 38 in VN."}, "notes": ["The spectrum is that of independent particles, without local fields or spin–orbit coupling. The free electrons' damping isn't calculated, but taken as 0.1 eV. The transitions between bands are smeared by 0.1 eV, and their lifetimes, which would smooth peaks and dips, are left out.", "A reflectance is a flat surface's at normal incidence, and the colour is that of its mirror reflection in daylight. They and ε are means over polarisations. The film is free-standing and has that mean ε, and the sunlight is AM1.5G. The sphere is far smaller than the wavelength, and a value for a range is a mean over photon energy.", "r²SCAN puts the filled d bands of Cu and Ag too high, so any transitions from them begin too low, in a true metal by some tenths of an eV.", "The lowest plasmon is taken as the first energy at which ε₁ rises through zero with an ε₂ under 2, or under 5 if that zero is sharp. The strongest peak of energy loss can lie far higher. Over 8 eV ε₁ often grazes zero, so the plasmon can be many eV wide, and another zero could have counted. Its energy hasn't been tested against measurement."], "caution": "The crystal's structure or ground state is in some doubt; see the notes after the results.", "structure": {"cell": {"a": 2.757, "c": 27.064}, "sites": [["Pt", "3a", 0, 0, 0], ["Pt", "3a", 0, 0, 0.179], ["Cu", "3a", 0, 0, 0.5896], ["Ag", "3a", 0, 0, 0.4226]], "relaxed_in": "r²SCAN", "starting_structure": "a calculated one from the Alexandria database"}, "values": {"unscreened_plasma_energy_of_free_electrons_eV": 6.95, "least_unscreened_plasma_energy_over_polarisations_eV": 4.89, "polarisation_of_plasmon_and_onset": "across c", "lowest_plasmon_eV": 23.27, "interband_onset_eV": null, "reflectance_percent": {"450 nm": 56, "550 nm": 62, "633 nm": 65, "650 nm": 66}, "permittivity_at_633_nm": {"ε1": -9.7, "ε2": 17}, "interband_ε2": {"0.5 eV": 40, "0.75 eV": 41, "1 eV": 33, "1.25 eV": 25, "1.5 eV": 20, "2 eV": 16, "3 eV": 10, "5 eV": 5.3}, "plasmonic_quality_−ε1/ε2_at_633_nm": 0.57, "colour_CIELAB": {"L*": 83, "a*": 1, "b*": 5, "C*": 5}, "sunlight_absorbed_by_an_opaque_piece_percent": 30, "daylight_through_a_10_nm_film_percent": 27, "width_of_hyperbolic_range_eV": 0.0, "absorption_of_a_small_sphere_in_water_um2_per_um3": {"400 to 700 nm": 19, "700 to 1350 nm": 3.8}, "mean_interband_ε2_from_800_to_2500_nm": 32}, "ground_state": {"method": "r²SCAN", "program": "dft", "energy_above_hull_meV_per_atom": 8, "magnetic_order": "none"}, "notes_on_the_results": {"notes": ["The free electrons' plasma energy is 6.95 eV (7.8 across c and 4.9 along c). The plasmon is given for light polarised across c, where the crystal conducts best. That polarisation's ε₁ first rises through zero at 5.90 eV, but with an ε₂ of 4.8 that is too damped to count as a plasmon. With such a loss a zero counts only if its width is under a fifth of its energy, and this one's width is more than that energy. The lowest zero that is sharp, or has little loss, is the plasmon at 23.27 eV.", "Up to 8 eV, the mean ε₂ of the transitions between bands has a local peak of 42 at 0.7 eV. For light polarised across c, the ε₂ of the transitions between bands is already over 1 at 0.3 eV, the lowest energy that is looked at, so no onset is given. A clear window, in which it stays under 1 just above the plasmon, is looked for only where the plasmon lies under 5 eV.", "The absorption of a small sphere of it in water has no strong, clear peak between 0.5 and 5 eV, but rises to 84 μm² per μm³ by 5 eV. The sphere's plasmon needs ε₁ near −3.5 and a small ε₂.", "From 6.60 eV to 6.86 eV, ε₁ is negative for one polarisation and positive for another, and that is the widest of several such stretches. But to count as hyperbolic it has to be larger in size than ε₂ in both, and no such range is 0.05 eV wide. Within that stretch it comes nearest at 6.72 eV, where ε is −0.08 + 4.7i across c and 0.31 + 4.0i along c.", "The remaining notes are on the crystal's structure and ground state.", "Another structure of this formula, one from Alexandria in space group R-3m, lies 6 meV per atom below the crystal."]}, "run_times": {"this_property": ["r²SCAN single point with independent-particle optics (4 atoms, 1,024 k-points, 69 bands, k·p interpolation between the k-points): 62 s on 4 vCPUs (Intel Xeon)."]}}